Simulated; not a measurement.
{"formula": "Y5MgIn6", "space_group": "Immm", "property": "plasma frequency and Fermi velocity", "method": {"name": "r²SCAN", "program": "The DFT code and BoltzTraP2 26.3.1", "known_error": "In our tests on 28 metals, its plasma frequencies missed the measured ones by 13% in the median and were mostly too high, most of all in the magnets Fe and FeSn, at 1.7 and 2.6 times the measured."}, "notes": ["BoltzTraP2 interpolated the bands from 4278 irreducible k-points. The sums over the Fermi surface are at 300 K, without spin–orbit coupling. The plasma frequency is Drude's, unscreened. All electrons are taken to have one mean free path λ, which isn't calculated. Correlations that make electrons heavier are left out."], "values": {"plasma_frequency_eV": 2.72, "rms_fermi_velocity_1e5_m_per_s": 3.63, "resistivity_times_mean_free_path_1e-16_ohm_m2": 27.2, "lowest_plasma_frequency_eV": 2.44, "highest_plasma_frequency_eV": 3.03, "resistivity_times_mean_free_path_along_best_axis_1e-16_ohm_m2": 22.2, "resistivity_times_mean_free_path_along_worst_axis_1e-16_ohm_m2": 33.4}, "structure": {"cell": {"a": 4.822, "b": 8.785, "c": 14.612}, "sites": [["Y", "2a", 0, 0, 0], ["Y", "4i", 0, 0, 0.3449], ["Y", "4j", 0.5, 0, 0.169], ["Mg", "2d", 0.5, 0, 0.5], ["In", "4h", 0, 0.2511, 0.5], ["In", "8l", 0, 0.2496, 0.1677]], "relaxed_in": "r²SCAN", "starting_structure": "a calculated one from the Alexandria database"}, "ground_state": {"method": "r²SCAN", "program": "dft", "energy_above_hull_meV_per_atom": 51, "magnetic_order": "none"}, "notes_on_the_results": {"notes": ["The plasma frequency is 3.03 eV along a, 2.66 along b and 2.44 along c, with a root mean square of 2.72. On their own k-mesh, these sums have 0.56 states per eV and atom at the Fermi level.", "The resistivity times λ is 22.2 × 10⁻¹⁶ Ω m² along a, 28.4 along b and 33.4 along c, with a harmonic mean of 27.2.", "The remaining notes are on the crystal's structure and ground state.", "The crystal's relaxation began in space group C2/m with 12 atoms in the primitive cell, and ended within 0.03 Å of the higher symmetry of space group Immm."]}, "run_times": {"this_property": ["r²SCAN single point with band energies, 11 runs (12 atoms, 144 k-points): from 8 s (bands at 74 k-points) to 2.0 min (bands at 1,426 k-points) on 16 vCPUs, summing to 8.3 min.", "BoltzTraP2, band interpolation and Boltzmann transport, 4 runs (12 atoms): from 5 s (9 bands, 74 irreducible k-points) to 15 s (9 bands, 1,448 irreducible k-points) on 4 vCPUs (AMD EPYC), summing to 32 s.", "BoltzTraP2, band interpolation and Boltzmann transport (12 atoms, 9 bands, 4,278 irreducible k-points): 57 s on 32 vCPUs (AMD EPYC).", "Together these used 2.8 vCPU-hours."]}}